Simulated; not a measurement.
{"formula": "C3H9ClN2O2", "space_group": "P2_1", "property": "orbital make-up of the electronic states", "method": {"name": "r²SCAN+rVV10, with Löwdin's projections of the states", "program": "our DFT code", "known_error": "In our tests on 61 crystals, our DFT code and VASP agreed within 0.05 eV on a centre and 1 point on a share nine times in ten, but another choice of orbitals often changes a share by 10 to 60% of itself, and typically moves a centre by 0.1 eV, or by 0.3 for an early metal's d and 0.7 for a metal's p."}, "notes": ["Our DFT code projects the states on free atoms' orbitals, made orthogonal by Löwdin's method, and our own script averages over energy, so counts and shares are approximate.", "A shell's centre is the mean energy of the middle 80% of its filled states, over all its element's atoms, and its marks are the means around their 10% and 90% points. Its count includes its share of the bonds, so a formally empty shell has one too.", "What a shell has below the lowest energy that is counted, as in the 2s bands of N, O and F, is left out, so its count can be short.", "Energies are from the valence-band top, and states are counted down to −12 eV. A shell may have gaps between its marks, so its centre is a mean and needn't be a level. Weight in a distant band can pull a mark far out, and the centre too.", "The shares of the highest filled and the lowest empty state are means over any states that are degenerate with them. Those within 0.3 eV can differ, since a flatter band nearby can outweigh that state.", "The rest of the states lies in shells that aren't named, such as most elements' outer s, or in no orbital, as between the atoms.", "The remaining notes are on the crystal's structure and ground state.", "In a crystal of molecules, the gap in r²SCAN+rVV10 was typically 35 to 45% narrower than by G₀W₀ in our tests."], "caution": "The crystal's structure or ground state is in some doubt; see the notes after the results.", "structure": {"cell": {"a": 7.686, "b": 4.993, "c": 8.05, "beta": 96.24}, "sites": [["C", "2a", 0.0322, 0, 0.3069], ["C", "2a", 0.1187, 0.3043, 0.7297], ["C", "2a", 0.1795, 0.2782, 0.9147], ["H", "2a", 0.0773, 0.1065, 0.6832], ["H", "2a", 0.0674, 0.2119, 0.9777], ["H", "2a", 0.1972, 0.7391, 0.2055], ["H", "2a", 0.2201, 0.4044, 0.5113], ["H", "2a", 0.3401, 0.4901, 0.0651], ["H", "2a", 0.2899, 0.0419, 0.279], ["H", "2a", 0.2803, 0.1226, 0.9315], ["H", "2a", 0.3629, 0.2489, 0.6491], ["H", "2a", 0.3163, 0.5747, 0.6762], ["O", "2a", 0.0104, 0.22, 0.3722], ["O", "2a", 0.2447, 0.5285, 0.9773], ["N", "2a", 0.1855, 0.9153, 0.2652], ["N", "2a", 0.2641, 0.3918, 0.6361], ["Cl", "2a", 0.5168, 0.8972, 0.7035]], "relaxed_in": "r²SCAN+rVV10", "starting_structure": "a measured one from the Crystallography Open Database"}, "values": {"filled_shells": {"C 2p": {"electrons_per_atom": 2.5, "centre_eV": -5.14, "lower_mark_eV": -8.9, "upper_mark_eV": -2.0}, "H 1s": {"electrons_per_atom": 0.5, "centre_eV": -6.01, "lower_mark_eV": -9.3, "upper_mark_eV": -1.8}, "O 2p": {"electrons_per_atom": 4.7, "centre_eV": -2.72, "lower_mark_eV": -6.9, "upper_mark_eV": -0.2}, "N 2p": {"electrons_per_atom": 4.0, "centre_eV": -6.04, "lower_mark_eV": -8.8, "upper_mark_eV": -0.6}, "Cl 3p": {"electrons_per_atom": 5.7, "centre_eV": -0.53, "lower_mark_eV": -1.2, "upper_mark_eV": -0.1}}, "shares_within_0.3_eV_of_the_valence_band_top_percent": {"O 2p": 43, "Cl 3p": 37, "N 2p": 8, "C 2p": 7, "H 1s": 4, "the rest": 2}, "shares_within_0.3_eV_of_the_conduction_band_bottom_percent": {"C 2p": 50, "O 2p": 19, "N 2p": 16, "H 1s": 6, "the rest": 9}, "shares_of_the_highest_filled_state_percent": {"O 2p": 42, "Cl 3p": 34, "N 2p": 10, "C 2p": 7, "H 1s": 5, "the rest": 2}, "shares_of_the_lowest_empty_state_percent": {"C 2p": 50, "O 2p": 18, "N 2p": 15, "H 1s": 7, "the rest": 10}}, "ground_state": {"method": "r²SCAN+rVV10", "program": "our DFT code", "energy_above_hull_meV_per_atom": 132, "magnetic_order": "none"}, "notes_on_the_results": {"notes": ["The remaining notes are on the crystal's structure and ground state.", "The crystal's relaxation moved far from the starting structure."]}, "run_times": {"this_property": ["Our DFT code, r²SCAN+rVV10 single point with density of states (34 atoms, 60 k-points, 616-point k-mesh for the density of states): 48 s on 16 vCPUs (AMD EPYC)."]}}